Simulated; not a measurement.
{"formula": "Ca10Al3Ti4Ta3Si10O50", "space_group": "P-1", "property": "spin–orbit splittings at the band edges", "method": {"name": "r²SCAN with spin–orbit coupling", "program": "dft", "known_error": "In our tests on 11 semiconductors with no atom heavier than tellurium, r²SCAN's split-off energies were typically 5% under the measured ones (in Carrier and Wei, arXiv:cond-mat/0403409), while its gaps are usually too narrow, and its spin splittings have had only one test against measurement (Sakano et al., arXiv:1205.3005)."}, "notes": ["The bands, and so the gap, were made self-consistent with spin–orbit coupling, with no atom moved.", "The crystal has an inversion, which with time reversal keeps every level twofold, so no band's spins are split.", "But for a few atoms, the crystal's cell is nearly 5 copies of a smaller one. The smaller cell's bands and phonon branches are folded into this one's zone, so a gap may be direct, or a state or mode lie at Γ, only by that folding.", "Coordinates of k are in the reciprocal axes of the conventional cell.", "The remaining notes are on the crystal's structure and ground state.", "In a wide-gap oxide of Ti, V, Nb, Ta, Mo or W, the gap in r²SCAN is typically 0 to 15% below the measured edge of absorption, by our tests."], "values": {"r²SCAN_gap_without_the_coupling_eV": 3.41, "r²SCAN_gap_with_the_coupling_eV": 3.41, "valence_top_at": "near k = (0.12, 0.42, 0.5)", "conduction_bottom_at": "Γ", "valence_spin_splitting_meV": 0, "valence_spin_splitting_coefficient_α_eV_Å": 0, "conduction_spin_splitting_meV": 0, "conduction_spin_splitting_coefficient_α_eV_Å": 0}, "structure": {"cell": {"a": 5.409, "b": 7.037, "c": 24.905, "alpha": 84.65, "beta": 86.01, "gamma": 76.53}, "sites": [["Ca", "2i", 0.058, 0.9152, 0.1326], ["Ca", "2i", 0.1425, 0.4835, 0.266], ["Ca", "2i", 0.2638, 0.2863, 0.5348], ["Ca", "2i", 0.3363, 0.9059, 0.667], ["Ca", "2i", 0.457, 0.7134, 0.9324], ["Al", "1a", 0, 0, 0], ["Al", "2i", 0.3977, 0.8005, 0.7995], ["Ti", "2i", 0.1988, 0.9034, 0.3991], ["Ti", "2i", 0.2006, 0.401, 0.401], ["Ta", "1c", 0, 0.5, 0], ["Ta", "2i", 0.4009, 0.2988, 0.8005], ["Si", "2i", 0.0508, 0.3781, 0.1376], ["Si", "2i", 0.1523, 0.0199, 0.2634], ["Si", "2i", 0.2451, 0.788, 0.5357], ["Si", "2i", 0.353, 0.4145, 0.663], ["Si", "2i", 0.4495, 0.1774, 0.9378], ["O", "2i", 0.0316, 0.6565, 0.5364], ["O", "2i", 0.0402, 0.4384, 0.8234], ["O", "2i", 0.0839, 0.5656, 0.6486], ["O", "2i", 0.1003, 0.7423, 0.9872], ["O", "2i", 0.0992, 0.9213, 0.3241], ["O", "2i", 0.1057, 0.4758, 0.0765], ["O", "2i", 0.1016, 0.664, 0.4135], ["O", "2i", 0.117, 0.833, 0.7516], ["O", "2i", 0.158, 0.9615, 0.5772], ["O", "2i", 0.1715, 0.7432, 0.862], ["O", "2i", 0.2268, 0.0568, 0.9378], ["O", "2i", 0.2423, 0.8387, 0.2232], ["O", "2i", 0.2815, 0.9696, 0.0478], ["O", "2i", 0.2926, 0.3203, 0.7239], ["O", "2i", 0.3014, 0.1376, 0.3862], ["O", "2i", 0.3009, 0.8853, 0.4754], ["O", "2i", 0.2991, 0.0573, 0.8132], ["O", "2i", 0.3201, 0.2321, 0.1522], ["O", "2i", 0.3591, 0.3607, 0.9768], ["O", "2i", 0.3744, 0.1423, 0.2622], ["O", "2i", 0.4318, 0.4568, 0.3367], ["O", "2i", 0.4406, 0.2371, 0.6232], ["O", "2i", 0.4841, 0.3626, 0.4498], ["O", "2i", 0.4946, 0.724, 0.1232], ["O", "2i", 0.4971, 0.5425, 0.787]], "relaxed_in": "r²SCAN", "starting_structure": "a calculated one from the Materials Project"}, "ground_state": {"method": "r²SCAN", "program": "dft", "energy_above_hull_meV_per_atom": 3, "magnetic_order": "none"}, "notes_on_the_results": {"notes": ["Without the coupling, neither edge is a threefold level that lies clear of the other bands, so no split-off energy is given."]}, "run_times": {"this_property": ["r²SCAN+SOC single point with band energies (80 atoms, 18 k-points, with a search for the band edges over many further k-points): 4.0 min on 16 vCPUs (Intel Xeon)."]}}